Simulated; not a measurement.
{"formula": "CeAcUS6", "space_group": "P-31c", "property": "magnetic ground state among collinear orders", "method": {"name": "r²SCAN+rVV10", "program": "dft", "known_error": "On compounds of Ce, Yb and the actinides in our tests, it told rightly whether a magnet has a net moment or is an antiferromagnet in 29 of 41, and gave moments to 30 of 43 that have no magnetic order."}, "notes": ["The moments are spins alone, and a site's is that within a sphere whose radius is about 0.4 of its atom's shortest bond.", "The values with spin–orbit coupling rest on a further run, with no atom moved and the spins started along c. All the others leave it out. A small change in an actinide's spin doesn't show that the coupling matters little.", "r²SCAN leaves the 4f electron of trivalent Ce at the Fermi level, which can make an insulator a metal. A partly filled 4f shell has several states in r²SCAN, and a calculation can end in one that is up to 0.1 eV per atom above the lowest.", "A partly filled 5f shell has several states in r²SCAN, and a calculation can end in one that is up to 0.1 eV per atom above the lowest, with another gap and another ranking of the magnetic orders.", "The moments on uranium are the spins alone, without the orbital moment, which opposes the spin and is usually as large or larger. The real moments on uranium, and their order, may be quite different, or they may vanish.", "r²SCAN puts the filled 5f levels of uranium too high and the empty ones too low, so the real gap may be much wider than r²SCAN's.", "With spin–orbit coupling a gap in r²SCAN+rVV10 is usually too narrow, so it needn't be nearer the real one than the gap without."], "caution": "Some of these results are doubtful; see the notes after them.", "values": {"magnetic_order": "ferromagnetic", "kind_of_order_is_decided_in_this_method": false, "net_moment_μB_per_formula_unit": 1.0, "magnetisation_T": 0.045, "site_moments_μB": {"U": 1.17, "S": -0.04}, "with_spin_orbit": {"sizes_of_spin_moments_μB": {"U": 1.05}, "net_spin_moment_μB_per_formula_unit": 0.92}, "without_it_on_the_same_k_points": {"sizes_of_spin_moments_μB": {"U": 1.17}, "net_spin_moment_μB_per_formula_unit": 1.0}, "list_of_orders": [{"order": "parallel spins", "energy_meV_per_magnetic_atom": 0}, {"order": "spins opposed in none of the U–U pairs at 6.97 Å and half at 7.33 Å", "energy_meV_per_magnetic_atom": 0.0}, {"order": "spins opposed in none of the U–U pairs at 6.97 Å and all at 7.33 Å", "energy_meV_per_magnetic_atom": 0.0}, {"order": "spins opposed in 2/3 of the U–U pairs at 6.97 Å and 1/3 at 7.33 Å", "energy_meV_per_magnetic_atom": 0.1}]}, "structure": {"cell": {"a": 6.965, "c": 12.252}, "sites": [["Ce", "2c", "1/3", "2/3", 0.25], ["Ac", "2b", 0, 0, 0], ["U", "2d", "2/3", "1/3", 0.25], ["S", "12i", 0.0111, 0.3706, 0.6303]], "relaxed_in": "r²SCAN+rVV10", "starting_structure": "a calculated one from the Alexandria database"}, "ground_state": {"method": "r²SCAN+rVV10", "program": "dft", "energy_above_hull_meV_per_atom": 145}, "notes_on_the_results": {"notes": ["By their coarse meshes of k-points, the list's energies can be several meV off.", "The lowest orders that were compared lie within 1 meV per magnetic atom of each other, so in this method the crystal would order only below about 10 K, if at all, unless other pairs of spins couple more strongly.", "The magnetic order is undecided, since the lowest states are too close to rank with confidence. One of them has opposed spins and no net moment, and the values are for another.", "This is the lowest state found from seven collinear starts. The list's distances and energies, per U, are from rougher runs with fewer k-points, on the structure relaxed from parallel spins. The list leaves out further states, from +0.2 up.", "Its Ce comes out tetravalent, with no moment, which is doubtful in a compound without N, O, F or Cl: in our tests Ce was trivalent in all 30 such compounds that had a gap and a measured structure, though most of their formulas ask for that. So the real crystal, if it exists, may have moments on Ce, and then a narrower gap or none, whatever the method's usual error."]}}